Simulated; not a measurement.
{"formula": "Cu2C2N3H2Cl2", "space_group": "Imma", "property": "orbital make-up of the electronic states", "method": {"name": "r²SCAN, with Löwdin's projections of the states", "program": "our DFT code", "known_error": "In our tests on 61 crystals, our DFT code and VASP agreed within 0.05 eV on a centre and 1 point on a share nine times in ten, but another choice of orbitals often changes a share by 10 to 60% of itself, and typically moves a centre by 0.1 eV, or by 0.3 for an early metal's d and 0.7 for a metal's p."}, "notes": ["Our DFT code projects the states on free atoms' orbitals, made orthogonal by Löwdin's method, and our own script averages over energy, so counts and shares are approximate.", "A shell's centre is the mean energy of the middle 80% of its filled states, over all its element's atoms, and its marks are the means around their 10% and 90% points. Its count includes its share of the bonds, so a formally empty shell has one too.", "Energies are from the Fermi level, and states are counted down to −12 eV. A shell may have gaps between its marks, so its centre is a mean and needn't be a level. Weight in a distant band can pull a mark far out, and the centre too.", "Densities of states are of both spins, and are converged to about 5%, except beside narrow peaks and in dips. Those at the Fermi level are averaged over about 0.1 eV, so beside a steep edge they take in its tail.", "The rest of the states lies in shells that aren't named, such as most elements' outer s, or in no orbital, as between the atoms. Most metals' empty p shells aren't projected on, so their neighbours' counts and shares take in part of that weight.", "The remaining notes are on the crystal's structure and ground state.", "r²SCAN binds monovalent Cu in halides too weakly against divalent Cu and the metal, by 0.3 to 0.5 eV for each Cu atom in our tests against measurement. So it makes the real CuCl, CuBr and CuI unstable, and halides with less Cu too stable.", "Without a U, r²SCAN can turn an insulating salt or complex with moments into a metal.", "r²SCAN can give a metal moments that are too large, or that the real one lacks, and can choose the wrong order."], "caution": "Some of these results are doubtful; see the notes after them.", "values": {"filled_shells": {"Cu 3d": {"electrons_per_atom": 9.5, "centre_eV": -2.02, "lower_mark_eV": -4.4, "upper_mark_eV": -0.5}, "C 2p": {"electrons_per_atom": 2.5, "centre_eV": -6.75, "lower_mark_eV": -11.6, "upper_mark_eV": -2.2}, "N 2p": {"electrons_per_atom": 3.6, "centre_eV": -6.24, "lower_mark_eV": -11.5, "upper_mark_eV": -2.6}, "H 1s": {"electrons_per_atom": 0.7, "centre_eV": -8.15, "lower_mark_eV": -11.7, "upper_mark_eV": -6.3}, "Cl 3p": {"electrons_per_atom": 5.6, "centre_eV": -3.66, "lower_mark_eV": -5.1, "upper_mark_eV": -1.2}}, "states_at_the_fermi_level_per_eV_per_atom": 0.057, "mean_states_per_eV_per_atom_in_ranges_from_the_fermi_level": {"−1.5 to 0 eV": 0.62, "−0.3 to 0 eV": 0.32, "0 to 0.3 eV": 0.25, "0 to 1.5 eV": 0.061}, "shares_at_the_fermi_level_percent": {"Cu 3d": 65, "Cl 3p": 22, "N 2p": 5, "C 2p": 2, "the rest": 6}, "states_at_the_fermi_level_per_eV_per_atom_of_its_element": {"Cu 3d": 0.21, "C 2p": 0.005, "N 2p": 0.011, "H 1s": 0.0, "Cl 3p": 0.07}}, "structure": {"cell": {"a": 6.732, "b": 7.097, "c": 12.119}, "sites": [["Cu", "4c", 0.25, 0.25, 0.25], ["Cu", "4e", 0, 0.25, 0.7174], ["C", "8i", 0.1574, 0.25, 0.4898], ["N", "4e", 0, 0.25, 0.5586], ["N", "8i", 0.1011, 0.25, 0.3854], ["H", "8i", 0.19, 0.25, 0.9839], ["Cl", "8h", 0, 0.0035, 0.1738]], "relaxed_in": "r²SCAN", "starting_structure": "a measured one from the Crystallography Open Database"}, "ground_state": {"method": "r²SCAN", "program": "our DFT code", "energy_above_hull_meV_per_atom": 150, "magnetic_order": "ferromagnetic", "kind_of_order_is_decided_in_this_method": false}, "notes_on_the_results": {"notes": ["What a shell has below the lowest energy that is counted, as in the 2s bands of N, O and F, is left out, so its count can be short. That limit may run through a band here, so the marks and centres of C 2p, N 2p and H 1s may depend on it.", "Within 1.5 eV of the Fermi level the density of states, per eV and atom and averaged over about 0.1 eV, is highest (1.07) at −1.15 eV. It stays above half of that from −1.33 to −0.83 eV. Within 1.5 eV of the Fermi level it is lowest (0.000) at the upper end of that range.", "The remaining notes are on the crystal's structure and ground state.", "The magnetic order is undecided, since the lowest states are too close to rank with confidence."]}, "run_times": {"this_property": ["Our DFT code, r²SCAN single point with density of states (22 atoms, 6×6×6 k-mesh, 11×11×11 k-mesh for the density of states, spin-polarised): 2.3 min on 16 vCPUs (Intel Xeon)."]}}